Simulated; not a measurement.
{"material": "amorphous Ti₄₉Nb₂₉Si₁₃Zr₉", "family": "amorphous metals", "design": {"base": "Ti", "second": "Si", "second_percent": 13, "third": "Zr", "third_percent": 9, "fourth": "Nb", "fourth_percent": 29}, "nominal_atomic_percent": {"Nb": 29.0, "Si": 13.0, "Ti": 49.0, "Zr": 9.0}, "method": "One cell of this glass, which learned potentials quenched from the melt and DFT then relaxed. One cell's values scatter about the glass's. So fast a quench leaves more disorder than a real glass has, and the composition may really crystallise or unmix. VASP then calculated the cells in r²SCAN at one k-point, without spin. A cell counts as relaxed if no force is over 0.15 eV/Å. For the moduli, our DFT code relaxed the atoms of this cell further, to a tolerance of 0.01 eV/Å, in r²SCAN at one k-point, at VASP's volume and with spin treated as in VASP. No atom moved by more than 0.09 Å. Our DFT code then relaxed the atoms again under each of six strains, at ±1%. A cell gives no moduli if an atom then moves by over 0.15 Å. One k-point is coarse for a metal, so a finer mesh could move the moduli either way. The moduli are Voigt's averages, an upper bound. Neighbours are counted within the mean of their solid-angle shells, and their means are over the atoms. The mean bond length averages each kind of bond's median. The formation energy is from the elements' crystals and molecules, whose runs had their own cutoff and k-meshes, with no correction.", "check_against_measurements": {"summary": "Against measurements on amorphous metals, this method's mean error, and its root-mean-square error in a change, were: density 3% high and 9% (31 cases); Young's modulus 9% low and 17% (58 cases, and 2 with no value). Over amorphous materials of all sorts, they were 1% high and 2% for 50 bond lengths, and 1% high and 13% for 53 coordination numbers. No formation energy or thermal conductivity was compared. Magnetisations were compared almost only for alloys rich in Fe, Co and Ni. The spins start parallel, so a dilute alloy can keep a moment here and really be no ferromagnet, as Co₄₅Y₅₅ did, with 0.12 T. Moduli for which DFT relaxed the atoms under strain, as here, weren't compared with measurements. In those that were, a learned potential proposed how the atoms shift, which relaxes them less fully, and so gives stiffer values. So this record's method is probably further below measured moduli, on average, than that comparison shows.", "properties": {"density": {"bar": "missed, with an error in a change of 9%, against a bar of 5.5% and 80% for predicting no change", "least_change_taken_as_resolved": "10%"}, "Young's modulus": {"bar": "unchecked", "least_change_taken_as_resolved": "22%"}}}, "atoms_in_the_cell": {"Nb": 30, "Si": 13, "Ti": 50, "Zr": 9}, "density_g_per_cm3": 5.878, "youngs_modulus_gpa": 87.802, "mean_coordination": 12.02, "mean_bond_length_angstrom": 2.92, "formation_energy_ev_per_atom": -0.085, "bulk_modulus_gpa": 127.163, "shear_modulus_gpa": 31.699, "failures": [], "structure_from_the_learned_potential": {"cubic_cell_side_angstrom": 12.182, "positions_angstrom": {"Nb": [[4.345, 1.046, 4.837], [5.178, 3.917, 5.683], [10.404, 10.212, 0.147], [0.024, 10.665, 7.504], [5.478, 9.839, 3.682], [7.2, 8.778, 5.867], [6.358, 8.153, 1.513], [11.062, 5.061, 7.763], [1.717, 8.014, 6.81], [2.925, 4.638, 1.661], [11.46, 12.116, 4.442], [1.546, 0.466, 6.316], [9.017, 1.855, 4.429], [5.269, 8.876, 11.223], [9.312, 3.224, 6.946], [3.766, 5.509, 7.688], [0.841, 4.593, 3.759], [4.491, 8.285, 6.533], [1.597, 6.991, 2.123], [10.216, 4.836, 4.415], [0.111, 9.141, 2.882], [9.342, 2.186, 9.679], [7.686, 4.596, 4.691], [6.841, 4.235, 7.749], [3.392, 9.196, 1.437], [2.724, 0.621, 8.838], [7.777, 10.558, 1.278], [7.741, 12.058, 8.676], [11.642, 3.724, 10.355], [0.981, 2.649, 0.886]], "Si": [[4.173, 6.992, 2.64], [3.422, 3.54, 3.865], [6.363, 2.529, 3.863], [10.183, 10.539, 2.746], [1.022, 10.166, 5.119], [6.107, 6.262, 6.401], [1.282, 5.247, 6.501], [11.241, 8.03, 7.539], [11.247, 6.538, 2.667], [7.728, 3.661, 11.478], [8.761, 12.159, 11.351], [1.349, 1.924, 10.598], [8.882, 8.017, 0.418]], "Ti": [[3.638, 7.271, 9.475], [8.92, 9.633, 7.759], [12.135, 7.059, 5.041], [7.063, 1.721, 6.311], [3.159, 10.429, 11.138], [11.505, 7.555, 0.241], [7.9, 3.212, 1.964], [5.003, 0.391, 7.637], [2.297, 0.26, 0.447], [2.534, 11.285, 3.216], [6.257, 7.06, 4.073], [4.456, 6.511, 0.102], [6.373, 11.246, 6.059], [2.105, 7.713, 11.583], [12.146, 0.034, 1.864], [10.32, 11.206, 9.53], [11.121, 2.612, 2.85], [4.974, 11.238, 1.103], [11.859, 1.353, 8.579], [2.819, 8.596, 4.203], [6.617, 0.21, 3.058], [5.84, 9.959, 8.528], [9.255, 0.574, 1.861], [9.89, 0.165, 6.75], [3.236, 5.937, 4.85], [8.565, 4.973, 9.369], [0.143, 9.053, 9.886], [1.58, 1.724, 3.581], [6.549, 2.163, 9.67], [3.51, 10.723, 5.917], [10.583, 9.481, 5.368], [7.204, 6.303, 11.659], [8.493, 11.145, 4.471], [12.142, 4.903, 0.839], [0.784, 11.517, 10.248], [6.842, 1.286, 0.294], [9.771, 5.321, 11.731], [9.989, 2.726, 0.296], [2.599, 3.022, 6.135], [11.281, 0.853, 11.508], [8.637, 5.792, 2.018], [0.895, 9.964, 0.428], [1.548, 3.48, 8.496], [5.65, 11.742, 10.541], [5.6, 4.845, 2.696], [4.025, 1.845, 11.071], [4.324, 2.905, 8.335], [5.38, 3.94, 0.211], [5.451, 4.847, 10.012], [7.858, 9.732, 10.677]], "Zr": [[2.82, 9.893, 8.583], [8.994, 6.668, 6.563], [2.568, 4.581, 10.945], [4.362, 1.924, 1.908], [0.704, 6.358, 9.297], [9.064, 8.128, 3.334], [9.768, 7.57, 9.881], [11.866, 2.735, 5.831], [6.674, 7.301, 8.836]]}}, "structure_relaxed_by_dft": {"cubic_cell_side_angstrom": 12.161, "positions_angstrom": {"Nb": [[4.342, 1.072, 4.74], [5.168, 3.916, 5.712], [10.345, 10.132, 0.17], [0.059, 10.551, 7.446], [5.551, 9.889, 3.666], [7.245, 8.799, 5.965], [6.323, 8.115, 1.505], [11.056, 4.982, 7.707], [1.755, 7.991, 6.862], [2.962, 4.58, 1.681], [11.447, 12.021, 4.478], [1.536, 0.429, 6.385], [9.029, 1.834, 4.402], [5.131, 8.934, 11.237], [9.371, 3.202, 6.871], [3.789, 5.499, 7.628], [0.822, 4.592, 3.767], [4.507, 8.273, 6.506], [1.59, 6.884, 2.121], [10.202, 4.966, 4.518], [0.134, 9.104, 2.78], [9.258, 2.124, 9.598], [7.66, 4.629, 4.735], [6.831, 4.201, 7.771], [3.356, 9.184, 1.469], [2.926, 0.587, 8.898], [7.764, 10.5, 1.299], [7.735, 12.059, 8.717], [11.588, 3.661, 10.344], [0.943, 2.631, 0.876]], "Si": [[4.134, 6.916, 2.585], [3.425, 3.49, 3.877], [6.397, 2.54, 3.91], [10.162, 10.485, 2.76], [1.011, 10.063, 5.057], [6.148, 6.269, 6.461], [1.278, 5.264, 6.463], [11.229, 7.975, 7.542], [11.198, 6.535, 2.634], [7.727, 3.585, 11.429], [8.892, 12.157, 11.352], [1.39, 1.963, 10.531], [8.821, 7.973, 0.418]], "Ti": [[3.549, 7.244, 9.442], [8.964, 9.615, 7.751], [0.105, 7.172, 4.944], [7.136, 1.74, 6.3], [3.089, 10.442, 11.172], [11.422, 7.526, 0.196], [7.828, 3.15, 1.908], [5.028, 0.445, 7.464], [2.242, 0.299, 0.505], [2.537, 11.262, 3.198], [6.092, 7.154, 4.152], [4.439, 6.532, 0.048], [6.358, 11.25, 6.017], [2.094, 7.748, 11.63], [12.068, 0.08, 1.924], [10.347, 11.115, 9.525], [11.079, 2.809, 2.823], [4.98, 11.248, 1.118], [11.833, 1.402, 8.491], [2.867, 8.547, 4.162], [6.673, 0.259, 2.961], [5.862, 9.986, 8.47], [9.214, 0.565, 1.881], [9.923, 0.1, 6.703], [3.232, 5.902, 4.795], [8.548, 4.945, 9.345], [0.218, 8.974, 9.826], [1.55, 1.729, 3.602], [6.402, 2.131, 9.662], [3.478, 10.701, 5.887], [10.545, 9.423, 5.344], [7.184, 6.217, 11.692], [8.47, 11.116, 4.465], [12.132, 4.922, 0.797], [0.841, 11.539, 10.055], [6.921, 1.234, 0.157], [9.744, 5.245, 11.694], [9.95, 2.602, 0.249], [2.581, 2.958, 6.148], [11.407, 0.788, 11.508], [8.687, 5.665, 2.011], [0.776, 10.039, 0.318], [1.56, 3.631, 8.515], [5.433, 11.795, 10.489], [5.684, 4.896, 2.765], [3.976, 1.976, 11.162], [4.247, 2.853, 8.338], [5.461, 3.978, 0.293], [5.34, 4.818, 10.02], [7.78, 9.769, 10.716]], "Zr": [[2.891, 9.872, 8.556], [8.971, 6.676, 6.598], [2.48, 4.695, 11.025], [4.438, 1.943, 1.893], [0.514, 6.313, 9.383], [8.962, 8.095, 3.292], [9.7, 7.553, 9.86], [11.904, 2.689, 5.791], [6.625, 7.31, 8.919]]}}, "run_times": ["tight r²SCAN relaxation in our DFT code, 6 runs (98 to 102 atoms): 28 to 71 s each on 16 vCPUs (AMD EPYC, Intel Xeon).", "r²SCAN relaxations in our DFT code at a strain of each sign, 33 runs (98 to 102 atoms): 58 to 223 s each on 16 vCPUs (AMD EPYC, Intel Xeon)."]}